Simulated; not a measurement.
{"formula": "SrGeOSe2", "space_group": "P2_12_12_1", "property": "lattice thermal conductivity", "of": {"temperature_K": 300}, "method": {"name": "the phonons' Boltzmann equation with three-phonon, four-phonon and isotope scattering, and wave-like tunnelling between branches, on forces from r²SCAN", "program": "The DFT code, phono3py 4.13 and FourPhonon 1.3, with our own scripts for the force constants", "known_error": "In our test of r²SCAN near 300 K on 44 crystals that are bonded in three dimensions, it lay typically 13% above single crystals' measured values and 50% above polycrystals', and one in ten was off by a factor of 2."}, "notes": ["The crystal is taken as perfectly ordered, and any mixing of its elements on one kind of site, as in a solid solution, would usually lower the conductivity, and greatly if their masses differ widely.", "The conductivity is a mean over directions, for the perfect lattice as it is at 0 K, whether or not that survives to this temperature.", "The force constants were fitted to the forces in 70 randomly displaced supercells, with Born charges found by perturbation theory with r²SCAN.", "The strongest bonds set the cubic forces' share, which says little of a loosely held atom.", "The carriers' medians are weighted by the heat that each mode carries, and that of the free path needn't be the product of the other two. These medians follow whichever modes still carry the heat, so more scattering can raise them.", "Branches are counted from the lowest at each wavevector.", "The phonons' mesh has 385 wavevectors, and a listed mode's share of the heat is that of all its equivalent wavevectors together. The modes nearest Γ also stand for the longer waves that the mesh misses, so their shares, and those of the lowest frequencies, depend on the mesh.", "Tunnelling between branches is in the conductivity, and is left out of the shares of the heat and of the medians.", "The grains' walls are taken to scatter every phonon. The values by axis within one grain have the bulk crystal's tunnelling.", "An element's sites are numbered in the order in which the structure lists them.", "Wavevectors q are in the reciprocal axes of the conventional cell.", "The remaining notes are on the crystal's structure and ground state.", "The gap in r²SCAN is typically 20 to 30% too narrow, by our tests."], "values": {"conductivity_W_per_m_K": 1.0, "conductivity_by_axis_W_per_m_K": {"a": 1.5, "b": 0.83, "c": 0.83}, "isotopically_pure_conductivity_W_per_m_K": 1.1, "conductivity_in_100_nm_grains_W_per_m_K": 0.85, "conductivity_by_axis_within_one_100_nm_grain_W_per_m_K": {"a": 1.2, "b": 0.65, "c": 0.65}, "frequency_below_which_heat_is_carried_in_100_nm_grains_cm-1": {"50%": 44, "90%": 228}, "percent_of_heat_by_the_lowest_three_branches_in_100_nm_grains": 46, "lattice_thermal_diffusivity_mm2_per_s": 0.71, "isochoric_heat_capacity_MJ_per_m3_K": 1.47, "heat_carriers": {"median_free_path_nm": 10, "median_speed_km_per_s": 1.6, "median_lifetime_ps": 7.4, "percent_of_heat_capacity_that_carries_half_the_heat": 1.1}, "frequency_below_which_heat_is_carried_cm-1": {"50%": 32, "90%": 214}, "percent_of_heat_by_frequency_cm-1": {"0 to 25": 38, "25 to 50": 25, "50 to 75": 8, "75 to 100": 4, "100 to 125": 3, "125 to 150": 2, "150 to 175": 1, "175 to 200": 5, "200 to 225": 5, "225 to 250": 5, "over 250": 4}, "percent_of_heat_by_branch": {"1": 25, "2": 17, "3": 15, "4": 3, "5": 2, "6": 3, "7 to 60": 35}, "modes_that_carry_the_most_heat": [{"branch": 1, "at": "q = (1/11, 0, 1/5)", "equivalent_wavevectors": 4, "frequency_cm-1": 14, "speed_km_per_s": 1.6, "lifetime_ps": 110, "percent_of_heat": 4.5}, {"branch": 1, "at": "q = (1/11, 1/7, 1/5)", "equivalent_wavevectors": 8, "frequency_cm-1": 18, "speed_km_per_s": 1.8, "lifetime_ps": 34, "percent_of_heat": 3.1}, {"branch": 3, "at": "q = (1/11, 0, 0)", "equivalent_wavevectors": 2, "frequency_cm-1": 18, "speed_km_per_s": 2.7, "lifetime_ps": 40, "percent_of_heat": 2.9}, {"branch": 2, "at": "q = (0, 1/7, 0)", "equivalent_wavevectors": 2, "frequency_cm-1": 13, "speed_km_per_s": 2.2, "lifetime_ps": 61, "percent_of_heat": 2.5}, {"branch": 3, "at": "q = (0, 0, 1/5)", "equivalent_wavevectors": 2, "frequency_cm-1": 16, "speed_km_per_s": 2.9, "lifetime_ps": 38, "percent_of_heat": 2.4}, {"branch": 1, "at": "q = (1/11, 1/7, 0)", "equivalent_wavevectors": 4, "frequency_cm-1": 17, "speed_km_per_s": 1.9, "lifetime_ps": 34, "percent_of_heat": 2.0}, {"branch": 1, "at": "q = (0, 0, 1/5)", "equivalent_wavevectors": 2, "frequency_cm-1": 12, "speed_km_per_s": 2.2, "lifetime_ps": 47, "percent_of_heat": 1.8}, {"branch": 3, "at": "q = (0, 1/7, 0)", "equivalent_wavevectors": 2, "frequency_cm-1": 21, "speed_km_per_s": 3.3, "lifetime_ps": 19, "percent_of_heat": 1.8}], "heat_capacity_weighted_anharmonic_linewidth_percent_of_frequency": 2.4, "cubic_forces_at_classical_thermal_displacements_percent_of_harmonic": 18, "four_phonon_percent_of_heat_carrying_phonons_scattering": 8, "tunnelling_percent_of_conductivity": 15}, "structure": {"cell": {"a": 4.695, "b": 8.38, "c": 12.666}, "sites": [["Sr", "4a", 0.0816, 0.0668, 0.146], ["Ge", "4a", 0.2325, 0.3393, 0.5671], ["O", "4a", 0.0209, 0.82, 0.0384], ["Se", "4a", 0.0777, 0.2502, 0.7297], ["Se", "4a", 0.079, 0.4132, 0.0324]], "relaxed_in": "r²SCAN", "starting_structure": "a calculated one from the Open Quantum Materials Database"}, "ground_state": {"method": "r²SCAN", "program": "dft", "energy_above_hull_meV_per_atom": 0, "magnetic_order": "none"}, "notes_on_the_results": {"notes": ["The conductivity would be 9% higher without four-phonon scattering, and unchanged in the relaxation-time approximation.", "Our own correction for the longest sound waves, which phono3py's mesh samples poorly, gives 12% of the conductivity.", "Tunnelling isn't calculated again for the mean values without four-phonon scattering, with one isotope of each element and in grains, but is held at 0.15 W/(m K).", "By the fitted force constants, the lowest optical mode at Γ is 32 cm⁻¹, with 52% of its kinetic energy on Sr and 46% on Se (27% on Se2 and 19% on Se1); and the lowest mode of the waves that double the cell, at q = (0, 0, 1/2), is 28 cm⁻¹, with 42% of its kinetic energy on Se (25% on Se2 and 18% on Se1), 36% on Sr and 18% on Ge. Under 40 cm⁻¹ the fit can be off by tens of cm⁻¹, and can hide a weak instability.", "A separate calculation of its harmonic spectrum, by frozen waves, found no imaginary mode at its own wavevectors."]}, "run_times": {"this_property": ["Drawing of randomly displaced supercells: 2 s on 4 vCPUs (AMD EPYC).", "r²SCAN single point, 66 runs: from 12 s (60 atoms, 3 k-points) to 49 s (100 atoms, 6 k-points) on 16 vCPUs (AMD EPYC), summing to 24 min.", "r²SCAN single point, 8 runs (60 atoms, 2 k-points): 25 to 32 s each on 4 vCPUs (AMD EPYC), summing to 3.9 min.", "r²SCAN DFPT permittivity and Born charges with their ground state (20 atoms, 36 k-points, further k-points of its own for the field's response): 46 s on 16 vCPUs (AMD EPYC).", "phono3py and FourPhonon, phonon Boltzmann transport with three-phonon scattering and randomly sampled four-phonon processes, after a fit of force constants to given forces (20 atoms, 385 three-phonon q-points): 3.8 min on 16 vCPUs (Intel Xeon).", "Together these used 7.8 vCPU-hours."]}}